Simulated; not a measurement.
{"formula": "Cs3LiMn2Br9", "space_group": "P-3m1", "property": "relaxed structure and formation energy", "method": {"name": "r²SCAN+U+rVV10 (U = 1.7 eV on Mn)", "program": "dft", "known_error": "On oxides and halides with a U in our tests, it missed measured formation enthalpies by 0.03 eV per atom and volumes by 2% on average. Its competing phases and elements may have used any of our builds. Put on one zero, their energies agreed within 0.13 meV per atom in nine of ten, but about one magnetic run in fifty ended in another state."}, "notes": ["A learned potential took the relaxation's first steps, and DFT finished it. No distortion of lower symmetry was looked for, except any that an order of spins or orbitals brings, so the crystal may be unstable against one.", "The hull is built from a list of measured and predicted phases of these elements, in the same method. Most of those were relaxed by a learned potential and then loosely by DFT, which in a few left the potential's cell as it was.", "The energies of the metals with a U, and of O₂, F₂ and Cl₂, each have a shift that is fitted to measured formation enthalpies.", "The states at the Fermi level are averaged over about 0.1 eV.", "A label such as Cs1 counts that element's sites, in the structure's order.", "The formation energy is relative to bcc Cs, bcc Li, Mn's fitted energy and solid Br₂.", "Our list of phases has no other structure of this formula, so none was compared.", "r²SCAN+U+rVV10 can choose the wrong magnetic order, or give one to a crystal that really has none."], "caution": "Some of these results are doubtful; see the notes after them.", "structure": {"cell": {"a": 7.518, "c": 9.247}, "sites": [["Cs", "1a", 0, 0, 0], ["Cs", "2d", "1/3", "2/3", 0.339], ["Li", "1b", 0, 0, 0.5], ["Mn", "2d", "1/3", "2/3", 0.8262], ["Br", "3e", 0.5, 0, 0], ["Br", "6i", 0.1685, 0.8315, 0.6733]], "relaxed_in": "r²SCAN+U+rVV10 (U = 1.7 eV on Mn)", "before_relaxation": {"source": "a calculated one from the Alexandria database", "space_group": "P-3m1", "cell": {"a": 7.635, "c": 9.407}, "sites": [["Cs", "1a", 0, 0, 0], ["Cs", "2d", "1/3", "2/3", 0.3379], ["Li", "1b", 0, 0, 0.5], ["Mn", "2d", "1/3", "2/3", 0.8273], ["Br", "3e", 0.5, 0, 0], ["Br", "6i", 0.1712, 0.8288, 0.6775]]}}, "values": {"formation_energy_eV_per_atom": -1.592, "energy_above_hull_meV_per_atom": 19, "band_gap_eV": 0.0, "states_at_fermi_level_per_eV_per_atom": 0.14, "unenhanced_sommerfeld_coefficient_mJ_per_K2_per_mol_of_atoms": 0.33, "density_g_per_cm3": 4.53, "volume_Å3_per_atom": 30.18, "magnetic_order": "ferromagnetic", "kind_of_order_is_decided_in_this_method": true, "net_moment_μB_per_formula_unit": 9.0, "dimensions_of_bonding": 3, "is_polar": false, "nearest_neighbours_Å": {"Mn–Br": 2.57, "Li–Br": 2.72, "Cs–Br": 3.73}, "neighbours": {"Cs1": "12 Br (6 at 3.73 and 6 at 3.76 Å) [CsBr₁₂ cuboctahedron]", "Cs2": "12 Br (9 at 3.76 and 3 at 3.81 Å) [CsBr₁₂ cuboctahedron]", "Li": "6 Br at 2.72 Å [LiBr₆ octahedron]", "Mn": "6 Br (3 at 2.57 and 3 at 2.70 Å) [MnBr₆ octahedron]", "Br1": "2 Mn at 2.70 Å (180° apart) and 4 Cs (2 at 3.76 and 2 at 3.81 Å)", "Br2": "1 Mn at 2.57 Å, 1 Li at 2.72 Å and 4 Cs (1 at 3.73 and 3 at 3.76 Å)"}, "lowest_mixture_of_other_formulas": [{"formula": "CsMnBr3", "space_group": "P6_3/mmc", "share_of_atoms": 0.667, "formation_energy_eV_per_atom": -1.643, "structure_is_from": "the Materials Project"}, {"formula": "CsBr3", "space_group": "Pnma", "share_of_atoms": 0.133, "formation_energy_eV_per_atom": -1.102, "structure_is_from": "the Materials Project"}, {"formula": "Cs3Li2Br5", "space_group": "Imm2", "share_of_atoms": 0.111, "formation_energy_eV_per_atom": -1.931, "structure_is_from": "the Materials Project"}, {"formula": "LiBr", "space_group": "Fm-3m", "share_of_atoms": 0.089, "formation_energy_eV_per_atom": -1.736, "structure_is_from": "the Materials Project"}], "energy_above_that_mixture_meV_per_atom": 19}, "notes_on_the_results": {"notes": ["Through its 6 Br, Li shares corners with 6 Mn. Through its 6 Br, Mn shares corners with 3 Li and 3 Mn (Mn–Br–Mn 180°). That count leaves out Cs.", "The Mn ions lie on a symmetry axis and, by a rough count from the net moment, may have their d level partly filled, and no run started from a Jahn–Teller distortion that alternates from ion to ion. So r²SCAN+U+rVV10 could have missed a gap that needs such a distortion, or an order of the orbitals or charges.", "Occupations of the d shells' natural orbitals, out of 1 for each spin, with U = 1.7 eV on Mn: Mn, majority 1.00 × 3, 0.94 × 2 and minority 0.12 × 2, 0.04 × 3.", "The electrons with a U may settle in several states, and this is the lowest that a search found in this cell.", "Its Fermi level lies about 0.3 eV below a gap of about 3.0 eV, with 1 hole between them for every 15 atoms.", "The crystal comes out as a metal with its U, which suits insulators: a U favours moments, and an order of charges or orbitals that would open a gap can be missed."]}, "run_times": {"relaxation_and_ground_state": ["The learned potential PET-OMat, first guess at the structure, which DFT may not use (15 atoms): 7 s on 4 vCPUs (Intel Xeon).", "r²SCAN+U+rVV10 single point, 4 runs (15 atoms, 18 k-points, spin-polarised): from 12 s (light settings) to 18 s on 4 vCPUs (Intel Xeon), summing to 62 s.", "r²SCAN+U+rVV10 single point, 13 runs (spin-polarised): from 8 s (15 atoms, 100 k-points, light settings) to 2.9 min (60 atoms, 48 k-points, light settings) on 16 vCPUs, summing to 8.0 min.", "r²SCAN+U+rVV10 search for the lowest filling of the orbitals, 2 runs (15 atoms, 9 k-points, spin-polarised, light settings): 18 to 22 s each on 4 vCPUs (Intel Xeon).", "r²SCAN+U+rVV10 relaxation (15 atoms, 100 k-points, spin-polarised, 5 steps): 31 s on 16 vCPUs (Intel Xeon).", "r²SCAN+U+rVV10 single point with band energies, 2 runs (15 atoms, 288 k-points, spin-polarised): 35 s (bands at 84 k-points) and 54 s (bands at 38 k-points) on 16 vCPUs (Intel Xeon).", "Together these used 2.8 vCPU-hours."]}}